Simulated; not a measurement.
{"formula": "Rh2InAs", "space_group": "P2_1/c", "property": "orbital make-up of the electronic states", "method": {"name": "r²SCAN, with Löwdin's projections of the states", "program": "our DFT code", "known_error": "In our tests on 61 crystals, our DFT code and VASP agreed within 0.05 eV on a centre and 1 point on a share nine times in ten, but another choice of orbitals often changes a share by 10 to 60% of itself, and typically moves a centre by 0.1 eV, or by 0.3 for an early metal's d and 0.7 for a metal's p."}, "notes": ["Our DFT code projects the states on free atoms' orbitals, made orthogonal by Löwdin's method, and our own script averages over energy, so counts and shares are approximate.", "A shell's centre is the mean energy of the middle 80% of its filled states, over all its element's atoms, and its marks are the means around their 10% and 90% points. Its count includes its share of the bonds, so a formally empty shell has one too.", "Energies are from the Fermi level, and states are counted down to −12 eV, or −17 for In 5s, In 5p, As 4s and As 4p. A shell may have gaps between its marks, so its centre is a mean and needn't be a level. Weight in a distant band can pull a mark far out, and the centre too.", "Densities of states are of both spins, and are converged to about 5%, except beside narrow peaks and in dips. Those at the Fermi level are averaged over about 0.1 eV, so beside a steep edge they take in its tail.", "The rest of the states lies in shells that aren't named, such as most elements' outer s, or in no orbital, as between the atoms. Most metals' empty p shells aren't projected on, so their neighbours' counts and shares take in part of that weight.", "These states are calculated without spin–orbit coupling, which would split In 5p."], "values": {"filled_shells": {"Rh 4d": {"electrons_per_atom": 8.3, "centre_eV": -2.57, "lower_mark_eV": -5.0, "upper_mark_eV": -1.0}, "In 5s": {"electrons_per_atom": 1.2, "centre_eV": -5.66, "lower_mark_eV": -7.7, "upper_mark_eV": -2.2}, "In 5p": {"electrons_per_atom": 1.9, "centre_eV": -3.2, "lower_mark_eV": -7.6, "upper_mark_eV": -0.7}, "As 4s": {"electrons_per_atom": 1.6, "centre_eV": -12.14, "lower_mark_eV": -13.1, "upper_mark_eV": -7.1}, "As 4p": {"electrons_per_atom": 3.3, "centre_eV": -4.72, "lower_mark_eV": -6.6, "upper_mark_eV": -1.4}}, "states_at_the_fermi_level_per_eV_per_atom": 0.41, "mean_states_per_eV_per_atom_in_ranges_from_the_fermi_level": {"−1.5 to 0 eV": 0.87, "−0.3 to 0 eV": 0.4, "0 to 0.3 eV": 0.34, "0 to 1.5 eV": 0.36}, "shares_at_the_fermi_level_percent": {"Rh 4d": 54, "In 5p": 18, "As 4p": 17, "In 5s": 3, "As 4s": 2, "the rest": 5}, "states_at_the_fermi_level_per_eV_per_atom_of_its_element": {"Rh 4d": 0.44, "In 5s": 0.057, "In 5p": 0.29, "As 4s": 0.041, "As 4p": 0.28}}, "structure": {"cell": {"a": 7.448, "b": 6.366, "c": 5.729, "beta": 89.91}, "sites": [["Rh", "4e", 0.0887, 0.212, 0.4895], ["Rh", "4e", 0.3213, 0.7165, 0.0095], ["In", "4e", 0.3887, 0.1088, 0.2142], ["As", "4e", 0.1246, 0.5566, 0.2969]], "relaxed_in": "r²SCAN", "starting_structure": "a calculated one from the Alexandria database"}, "ground_state": {"method": "r²SCAN", "program": "our DFT code", "energy_above_hull_meV_per_atom": 0, "magnetic_order": "none"}, "notes_on_the_results": {"notes": ["Within 1.5 eV of the Fermi level the density of states, per eV and atom and averaged over about 0.1 eV, is highest (1.48) at −1.15 eV. Within 1.5 eV of the Fermi level it is lowest (0.29) at +0.65 eV."]}, "run_times": {"this_property": ["Our DFT code, r²SCAN single point with density of states (16 atoms, 180 k-points, 1,188-point k-mesh for the density of states): 1.8 min on 16 vCPUs (Intel Xeon)."]}}